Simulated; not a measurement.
{"formula": "Sr4Zn3F14", "space_group": "P-62m", "property": "band gap", "method": {"name": "HSE06, without phonons or spin–orbit coupling, but for the values that name the coupling", "program": "dft", "known_error": "In our tests on 19 halides to which it gave over 6 eV, HSE06 was 2 eV narrower than the measured gap on average."}, "structure": {"cell": {"a": 6.763, "c": 7.115}, "sites": [["Sr", "2c", "1/3", "2/3", 0], ["Sr", "2e", 0, 0, 0.2382], ["Zn", "3g", 0.4582, 0, 0.5], ["F", "2d", "1/3", "2/3", 0.5], ["F", "3f", 0.7333, 0, 0], ["F", "3g", 0.7586, 0, 0.5], ["F", "6i", 0.3903, 0, 0.2325]], "relaxed_in": "r²SCAN", "starting_structure": "a measured one from the Crystallography Open Database"}, "values": {"band_gap_eV": 7.41, "gap_type": "indirect", "valence_top_at": "L", "conduction_bottom_at": "Γ", "least_direct_gap_eV": 7.46, "least_direct_gap_at": "Γ", "band_gap_with_spin_orbit_eV": 7.4}, "ground_state": {"method": "r²SCAN", "program": "dft", "energy_above_hull_meV_per_atom": 6, "band_gap_eV": 5.65, "magnetic_order": "none"}, "notes_on_the_results": {"notes": ["The gap with spin–orbit coupling is HSE06's, less the 0.01 eV that the coupling takes from the gap in r²SCAN on this structure.", "The remaining notes are on the crystal's structure and ground state.", "The crystal's relaxation began in space group Cm with 21 atoms in the primitive cell, and ended within 0.03 Å of the higher symmetry of space group P-62m."]}, "run_times": {"this_property": ["HSE06 single point with band energies (21 atoms, 3×3×3 k-mesh, bands at 4 k-points): 64 s on 16 vCPUs (AMD EPYC).", "r²SCAN+SOC single point with band energies (21 atoms, 36 k-points, with a search for the band edges): 11 min on 16 vCPUs (AMD EPYC).", "Together these used 3.3 vCPU-hours.", "Of these, the runs added for a study of the band edges with spin–orbit coupling used 3.0 vCPU-hours."]}}